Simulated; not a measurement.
{"fragment": "Si2H6", "formula": "Si2H6", "face": "tetragonal MoSi₂(112)", "about": "Part of a network of reactions for the thermal atomic layer deposition of MoSi2 on itself. The slab was cut from the crystal at rev-vdW-DF2's lattice (a = 3.215, c = 7.867 Å), and is 8.3 Å thick, with its lowest 57% of atoms held and Si outermost. In rev-vdW-DF2 it had the lowest surface energy of 19 endings of 9 low-index faces that aren't polar, each in its smallest cell, at chemical potentials midway between those of the film's equilibria with its two neighbouring solids. In rev-vdW-DF2's tests of this slab with Cl, CO and an adatom, a finer k-mesh than the energies' moved an energy of adsorption by up to 0.02 eV (1.8%), a wider cell (where the site was the same) by 0.03 eV (2.3%), and more held layers by 0.09 eV (7.4%), where the percentages are of those energies' mean size. Its outer atoms shift off their symmetric places, in patterns that lie within 0.02 eV a cell of one another. The film is taken to be this form of the crystal, though it may grow in another, or be amorphous.", "method": "Plane-wave PAW DFT. rev-vdW-DF2 made the structures and vibrations, from starts that learned potentials proposed, and r²SCAN+rVV10, optB88-vdW and RPBE are single points on those structures. optB88-vdW is close kin to rev-vdW-DF2, so their agreement shows little, and RPBE has no dispersion, so it binds large fragments too weakly. A star marks what is adsorbed. Each fragment is alone in its cell on a clean face, where a film that grows is crowded and rough. Energies are electronic, with no zero-point energy unless they say so. The slab is Mo24Si60, with its lowest 48 atoms held, in a cell of 1.24 nm² by 25 Å, with a dipole correction. Its k-mesh is 2×2 shifted for structures and 3×3 for energies, which are extrapolated from a Gaussian smearing of 0.2 eV. Each energy had a search for lower electronic states. rev-vdW-DF2's also tested for a magnet, and the other methods have spin only where it found one. Free molecules and solids were relaxed in rev-vdW-DF2 too, in cells and meshes of their own, and each method has one cutoff for them and the slab. Atoms count as bonded within 1.22 times the sum of their covalent radii plus 0.1 Å, and hollows of different stacking aren't told apart. Wavenumbers are with the slab held still, so by the reduced mass the stretch of a bond to one of its atoms is too low, by up to about half where that atom is much the lighter.", "search": "The learned potential PET-MAD relaxed 40 starts, which were made by bringing the free molecule down onto the face, so a form that lies behind a barrier isn't among them. It then tried 16 changes to the lowest. Another learned potential relaxed 96 more starts. DFT relaxed 5 of the proposed structures.", "known_errors": ["Against 9 binding energies of H, O and small molecules on Ru, Rh and Ir, derived from measurements, the mean absolute error was 0.33 eV (29% of the mean size) in rev-vdW-DF2, 0.49 (43%) in r²SCAN+rVV10, 0.33 (29%) in optB88-vdW and 0.29 (25%) in RPBE. In rev-vdW-DF2, all of them were too strong. RPBE's error is mostly that of NH₃ and two alkanes, which it binds too weakly or not at all. In rev-vdW-DF2, 7 differences between them of over 0.2 eV (0.61 on average) were 25% off, and 100% had the right sign. So rev-vdW-DF2 missed our pass mark (0.2 eV and 25%, with differences under 50% off and 85% right in sign). Trends between faces are barely tested. No measured case had a halogen, a precursor or a large ligand, or was on Mo or a compound.", "A random 75 early fragments were searched again, about three times as hard and from another seed. In rev-vdW-DF2 that found a state over 0.1 eV lower (3% of a mean formation energy) in 6 of them, by at most 0.8 eV. The larger ones among them had had about 50 to 65 starts on PET-MAD, where later ones have 112."], "adsorption_energy_eV": {"reaction": "Si2H6(g) → Si2H6*", "rev-vdW-DF2": -0.39, "r²SCAN+rVV10": -0.38, "optB88-vdW": -0.46, "RPBE": 0.21, "range": "0.67 eV, 186% of their mean size (0.08 eV without RPBE)", "signs": "differ, but only by RPBE's"}, "formation_energy_eV": {"reaction": "2 SiH4(g) → Si2H6* + H2(g)", "rev-vdW-DF2": -0.28, "r²SCAN+rVV10": -0.25, "optB88-vdW": -0.33, "RPBE": 0.33, "range": "0.66 eV, 222% of their mean size (0.08 eV without RPBE)", "signs": "differ, but only by RPBE's"}, "desorption": {"about": "Whole, by detailed balance with an ideal gas, assuming that every collision sticks with no barrier, on 15 sites a nm². It may react sooner. The adsorbate's atoms vibrate harmonically on a rigid slab, with imaginary modes and those under 50 cm⁻¹ raised to that, which understates the entropy of what is loosely bound.", "°C": [200, 300, 400], "rev-vdW-DF2_zero_point_change_on_adsorbing_eV": 0.02, "free_energy_of_adsorption_at_10_Pa_eV": {"rev-vdW-DF2": [0.7, 0.91, 1.12], "r²SCAN+rVV10": [0.71, 0.92, 1.13], "optB88-vdW": [0.62, 0.84, 1.05]}, "log10_rate_constant_per_s": {"rev-vdW-DF2": [11.5, 12.0, 12.3], "r²SCAN+rVV10": [11.6, 12.1, 12.4], "optB88-vdW": [10.7, 11.3, 11.8], "range": [0.9, 0.8, 0.6]}, "unbound_at_this_structure_or_too_weakly_bound_for_a_rate_in": ["RPBE"]}, "in_rev-vdW-DF2": {"bonded": "no bond to the slab", "bonds_to_the_slab_Å": "none, and the nearest contact is 3.07 Å", "own_bonds_Å": {"Si1–H2": 1.5, "Si1–H3": 1.5, "Si1–H4": 1.5, "Si1–Si5": 2.35, "Si5–H6": 1.5, "Si5–H7": 1.5, "Si5–H8": 1.5}, "bader_charge_e": -0.05, "bader_charges_e": {"Si1": 1.94, "H2": -0.65, "H3": -0.65, "H4": -0.65, "Si5": 1.92, "H6": -0.65, "H7": -0.65, "H8": -0.65}, "work_function_eV": {"clean": 4.58, "with_it": 4.57}, "largest_move_of_a_slab_atom_Å": 0.03, "wavenumbers_cm-1": "28 35 45 62 87 147 153 362 401 418 582 594 800 880 893 901 914 915 2122 2127 2132 2135 2137 2148", "poses_and_their_eV_above_it_on_the_structures_mesh": [["no bond to the slab", 0.0], ["no bond to the slab", 0.02]], "structure_Å": "Si1 0.00 0.00 3.17; H2 -0.58 0.30 4.51; H3 -1.11 0.03 2.16; H4 0.98 1.08 2.82; Si5 1.09 -2.09 3.24; H6 1.62 -2.31 4.62; H7 2.23 -2.17 2.27; H8 0.12 -3.19 2.93"}, "run_times": ["a search for a fragment's poses with the learned potential PET-MAD (92 atoms): 175 s on 16 vCPUs (AMD EPYC).", "relaxations with a learned potential, and not DFT (92 atoms): 9 s on one shared H100.", "rev-vdW-DF2 relaxation of a slab, 6 runs (84 to 92 atoms): 23 to 195 s each on 16 vCPUs (AMD EPYC).", "rev-vdW-DF2 single point on a slab, with a search for lower electronic states, 3 runs (84 to 92 atoms): 16 to 186 s each on 16 vCPUs (AMD EPYC).", "r²SCAN+rVV10 single point on a slab, with a search for lower electronic states, 2 runs (84 to 92 atoms): 92 to 102 s each on 16 vCPUs (AMD EPYC).", "optB88-vdW single point on a slab, with a search for lower electronic states, 2 runs (84 to 92 atoms): 29 to 30 s each on 16 vCPUs (AMD EPYC).", "RPBE single point on a slab, with a search for lower electronic states, 2 runs (84 to 92 atoms): 26 to 41 s each on 16 vCPUs (AMD EPYC).", "rev-vdW-DF2 force constants of an adsorbate by finite differences in the DFT code, 2 runs (92 atoms): 188 to 221 s each on 16 vCPUs (AMD EPYC)."]}